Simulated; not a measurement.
{"formula": "ZrTiFe4", "space_group": "P-3m1", "property": "Bader charges", "method": {"name": "r²SCAN, with Bader's analysis of the density", "program": "our DFT code", "known_error": "In our tests on over 100 crystals, our DFT code's and VASP's mean charges of an element differed by 0.01 e in the median, and by about 0.3 e at most, in perchlorates, where our DFT code's match a calculation with all the electrons."}, "notes": ["Sites are numbered by element in the order of the structure's list, and are given only where an element's atoms differ by 0.05 e or more.", "A Bader charge is not an oxidation state: in a salt it's usually smaller, and in an alloy it also counts how the atoms share the space.", "Our own script averages the atoms' charges, and gives any maximum of the density on a bond between two like atoms of a non-metal or metalloid to those atoms.", "Electrons between the atoms, as in an electride, count as an atom's unless the density has a maximum there.", "The remaining notes are on the crystal's structure and ground state.", "r²SCAN puts the magnetic metals Cr, Fe and Co too low in energy beside many of their compounds, so one that has been made can seem unstable, most of all where that element is among its competing phases.", "r²SCAN can give a metal moments that are too large, or that the real one lacks, and can choose the wrong order."], "values": {"mean_charges_e": {"Zr": 1.34, "Ti": 1.25, "Fe": -0.65}, "charges_of_unlike_sites_e": {"Fe1": -0.67, "Fe2": -0.6, "Fe3": -0.65}, "mean_basin_volumes_Å3": {"Zr": 14.2, "Ti": 11.3, "Fe": 14.8}}, "structure": {"cell": {"a": 4.944, "c": 8.023}, "sites": [["Zr", "2d", "1/3", "2/3", 0.0679], ["Ti", "2d", "1/3", "2/3", 0.4464], ["Fe", "1a", 0, 0, 0], ["Fe", "1b", 0, 0, 0.5], ["Fe", "6i", 0.1681, 0.8319, 0.7439]], "relaxed_in": "r²SCAN", "starting_structure": "a calculated one from the Materials Project"}, "ground_state": {"method": "r²SCAN", "program": "our DFT code", "energy_above_hull_meV_per_atom": 12, "magnetic_order": "ferrimagnetic"}, "notes_on_the_results": {"notes": ["The remaining notes are on the crystal's structure and ground state.", "Another structure of this formula, one built by analogy with a form of HfZrFe₄, in space group F-43m, lies 12 meV per atom below the crystal."]}, "run_times": {"this_property": ["Our DFT code, r²SCAN single point with Bader charges (12 atoms, 600 k-points, spin-polarised): 22 s on 16 vCPUs (AMD EPYC)."]}}